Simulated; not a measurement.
{"formula": "La2AuZn3Al4", "space_group": "P-4m2", "property": "plasma frequency and Fermi velocity", "method": {"name": "r²SCAN", "program": "The DFT code and BoltzTraP2 26.3.1", "known_error": "In our tests on 28 metals, its plasma frequencies missed the measured ones by 13% in the median and were mostly too high, most of all in the magnets Fe and FeSn, at 1.7 and 2.6 times the measured."}, "notes": ["BoltzTraP2 interpolated the bands from 252 irreducible k-points. The sums over the Fermi surface are at 300 K, without spin–orbit coupling. The plasma frequency is Drude's, unscreened. All electrons are taken to have one mean free path λ, which isn't calculated. Correlations that make electrons heavier are left out."], "structure": {"cell": {"a": 4.331, "c": 10.725}, "sites": [["La", "2g", 0, 0.5, 0.2503], ["Au", "1a", 0, 0, 0], ["Zn", "1b", 0.5, 0.5, 0], ["Zn", "2g", 0, 0.5, 0.6352], ["Al", "1c", 0.5, 0.5, 0.5], ["Al", "1d", 0, 0, 0.5], ["Al", "2g", 0, 0.5, 0.8708]], "relaxed_in": "r²SCAN", "starting_structure": "a calculated one from the Alexandria database"}, "values": {"plasma_frequency_eV": 4.59, "rms_fermi_velocity_1e5_m_per_s": 7.05, "resistivity_times_mean_free_path_1e-16_ohm_m2": 16.8, "lowest_plasma_frequency_eV": 4.1, "highest_plasma_frequency_eV": 4.82, "resistivity_times_mean_free_path_along_best_axis_1e-16_ohm_m2": 15.4, "resistivity_times_mean_free_path_along_worst_axis_1e-16_ohm_m2": 20.7}, "ground_state": {"method": "r²SCAN", "program": "dft", "energy_above_hull_meV_per_atom": 32, "magnetic_order": "none"}, "notes_on_the_results": {"notes": ["The plasma frequency is 4.82 eV in the ab plane and 4.10 along c, with a root mean square of 4.59. On their own k-mesh, these sums have 0.33 states per eV and atom at the Fermi level.", "The resistivity times λ is 15.4 × 10⁻¹⁶ Ω m² in the ab plane and 20.7 along c, with a harmonic mean of 16.8."]}, "run_times": {"this_property": ["r²SCAN single point with band energies (10 atoms, 256 k-points, bands at 50 k-points): 22 s on 4 vCPUs (AMD EPYC).", "r²SCAN single point with band energies, 4 runs (10 atoms, 256 k-points): from 11 s (bands at 105 k-points) to 24 s (bands at 320 k-points) on 16 vCPUs (AMD EPYC), summing to 69 s.", "BoltzTraP2, band interpolation and Boltzmann transport, 3 runs (10 atoms, 5 bands): from 4 s (50 irreducible k-points) to 5 s (252 irreducible k-points) on 4 vCPUs (AMD EPYC), summing to 13 s.", "Together these used 21 vCPU-minutes."]}}